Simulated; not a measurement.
{"step": "AlH(CH3)2* → AlH(CH3)* + CH3*", "covered_by": "Br*, 10 in the cell, or 7.2 a nm²", "face": "Al₃Ta(110)", "about": "Part of a network of reactions for the thermal atomic layer deposition of Al3Ta on itself. The slab was cut from the crystal at rev-vdW-DF2's lattice (a = 3.846, c = 8.550 Å), and is 8.1 Å thick, with its lowest 57% of atoms held and Al outermost. In rev-vdW-DF2 it had the lowest surface energy of 23 endings of 9 low-index faces that aren't polar, each in its smallest cell, at chemical potentials midway between those of the film's equilibria with its two neighbouring solids. In rev-vdW-DF2's tests of this slab with Cl, CO and an adatom, a finer k-mesh than the energies' moved an energy of adsorption by up to 0.01 eV (0.7%), a wider cell (where the site was the same) by 0.01 eV (0.6%), and more held layers by 0.04 eV (2.3%), where the percentages are of those energies' mean size.", "method": "Plane-wave PAW DFT in our DFT code. rev-vdW-DF2 made the structures and vibrations, from starts that learned potentials proposed, and r²SCAN+rVV10, optB88-vdW and RPBE are single points on those structures. optB88-vdW is close kin to rev-vdW-DF2, so their agreement shows little. RPBE has no dispersion, so it binds large fragments too weakly, to the slab and to each other. A star marks what is adsorbed. Energies are electronic, with no zero-point energy unless they say so. PET-MAD ran with D3 dispersion. The slab is Al66Ta18, with its lowest 48 atoms held, in a cell of 1.40 nm² by 27.5 Å, with a dipole correction. Its k-mesh is 2×2 shifted for structures and 3×3 for energies, which are extrapolated from a Gaussian smearing of 0.2 eV. Each energy had a search for lower electronic states. rev-vdW-DF2's also tested for a magnet, and the other methods have spin only where it found one. In a bond or a structure the slab's atoms are marked (s) and the layer's (l), and z is from the slab's highest atom under the layer alone. Atoms count as bonded within 1.22 times the sum of their covalent radii plus 0.1 Å, and hollows of different stacking aren't told apart. Wavenumbers are with the slab held still, so by the reduced mass the stretch of a bond to one of its atoms is too low, by up to about half where that atom is much the lighter. The layer is held still too, so the stretch of a heavy atom's bond to one of its light atoms can be several times too low. The layer's copies are spectators, and whatever the equation names is added to them. Every structure has that same count, which stay whole on the slab but are arranged anew, and its energy is taken against the layer alone, as its own search arranged it, which needn't be the lowest way. What is added can squeeze the spectators into the rest of a small cell, which can cost more than on a wide face at this coverage. Only a metal atom that is added, bare or in a complex, may bond to spectators, and not if one of its ligands is their like. Any other bond to one counts as another species, and so as another step. Whether such a layer would form, or last at a process's temperature, isn't tested here. Each reactant and product is at its lowest found, in a cell of its own with the whole layer. But AlH(CH3)2* was sought by landing the free molecule, so a lower form may lie behind a barrier. A path may pass through such a form, and the values still count from the given one.", "the_layer_alone_in_rev-vdW-DF2": {"copies_by_their_bonds": {"Br to 2 Al": 8, "Br to 2 Al and 1 Ta": 1, "Br to 1 Al": 1}, "it_rebuilds_the_face": "It moves atoms of the slab by up to about 1.6 Å."}, "search": "The learned potential PET-MAD began 18 scans and 40 guesses with the bonds half made, tried tops in 64 further arrangements of the spectators, and refined the lowest. DFT tried 1 of its lowest paths, and a lower one may exist. Moves between sites, of the spectators too, are taken to be faster than the step.", "known_errors": ["Against 15 barriers of small molecules on Ru, Rh, Ir and NiAl, derived from measurements (three are those of functionals that match molecular beams, one of them RPBE), the mean absolute error was 0.41 eV (46% of the mean size) in rev-vdW-DF2, 0.50 (55%) in r²SCAN+rVV10, 0.35 (39%) in optB88-vdW and 0.16 (18%) in RPBE. On average rev-vdW-DF2 put the 7 from the gas 0.56 eV (77%) too low, the 5 splittings on the surface 0.29 eV (31%) too low and the 3 recombinations 0.28 eV (22%) too high. In rev-vdW-DF2, 29 differences between them of over 0.2 eV (0.87 on average) were 58% off, and 86% had the right sign. So rev-vdW-DF2 missed our pass mark (0.2 eV and 25%, with differences under 50% off and 85% right in sign). RPBE met it. Trends between faces are barely tested. No measured case had a halogen, a precursor or a large ligand, or was on Mo or a silicide.", "In all 26 whole reactions that were checked against tabulated enthalpies (of metal halides, carbonyls and RuO₄), all four methods put the way from the gaseous precursor to the film too far uphill, by a mean 1.6 to 1.9 eV a molecule (47% to 57% of the mean size). Their spread doesn't show this error, and how it's shared among the steps is unknown.", "That check is of clean faces. Among spectators only two values were checked, water's binding among O on Ru and CO's barrier to burning among O on Rh (with 0.44 of a layer, against the measured 0.5), and the mean absolute error was 0.18 eV (20% of the mean size) in rev-vdW-DF2, 0.33 (37%) in r²SCAN+rVV10, 0.18 (21%) in optB88-vdW and 0.27 (30%) in RPBE. These are too few for a pass.", "A lower arrangement may exist. A fragment that is no step's reactant has seldom had such a start.", "Of 161 random states and tops on covered faces, a search twice as long from another seed found one lower by over 0.1 eV for 29 (18%), by 1.12 eV at most, and only a higher one for 25. It found one for 1 of the 2 that had none.", "In 14 random cases with no spin in the narrower cells, VASP's r²SCAN+rVV10 gave the saddles' heights over their two ends within 0.008 eV of this program's on average (1.0% of their mean size), and 0.04 eV at worst."], "outcome": "The top is a saddle that was converged on DFT's forces, with a negative curvature along its mode. DFT relaxations from its two sides gave the structures before and after it. Those could stop at 0.05 eV/Å, so either may be a shelf and no true minimum.", "top_above_the_free_molecule_eV": {"covered": {"r²SCAN+rVV10": -1.43, "optB88-vdW": -1.05, "RPBE": 0.25, "signs": "differ, but only by RPBE's"}, "clean": {"r²SCAN+rVV10": -1.41, "optB88-vdW": -1.12, "RPBE": -0.52}}, "top_above_the_products_eV": {"covered": {"r²SCAN+rVV10": 0.32, "optB88-vdW": 0.54, "RPBE": 0.58}, "clean": {"r²SCAN+rVV10": 0.13, "optB88-vdW": 0.26, "RPBE": 0.34}}, "rise_of_the_top_from_the_clean_face_eV": {"r²SCAN+rVV10": -0.02, "optB88-vdW": 0.08, "RPBE": 0.77, "signs": "too near zero to tell"}, "rates": {"about": "By transition-state theory, at kT/h over the highest in free energy of the top and the two sides, with no tunnelling, diffusion or count of equivalent paths. Where two fragments meet, a constant is per site, and is to be multiplied by both coverages. The adsorbate's atoms vibrate harmonically on a rigid slab, with imaginary modes and those under 50 cm⁻¹ raised to that, which understates the entropy of what is loosely bound. They leave out the layer's own vibrations and the entropy of its arrangements. The reactants apart have no energy here, so no rise to them is counted.", "°C": [200, 300, 400], "backward": {"rev-vdW-DF2_zero_point_change_to_the_top_eV": -0.04, "rev-vdW-DF2_prefactor_over_the_top_at_300_°C_per_s": "4.7e+12", "log10_rate_constant_per_s": {"rev-vdW-DF2": [7.9, 8.7, 9.3], "r²SCAN+rVV10": [9.6, 10.2, 10.6], "optB88-vdW": [7.3, 8.3, 9.0], "RPBE": [6.9, 7.9, 8.6], "range": [2.7, 2.3, 2.0], "range_without_RPBE": [2.3, 1.9, 1.6]}}}, "in_rev-vdW-DF2": {"apart": {"AlH(CH3)*": "H to 1 Ta; Al to a spectator's Br (×2)", "CH3*": "C to 1 Al"}, "along_the_path": {"before": {"eV_against_the_top_on_the_structures_mesh": -0.18, "parting_Al1–C6_Å": 2.08, "bonded": "Al to 2 Al and 1 Ta; C to 1 Al; H to 1 Ta; Al to a spectator's Br"}, "top": {"eV_against_the_top_on_the_structures_mesh": 0.0, "parting_Al1–C6_Å": 2.37, "bonded": "C to 1 Al; H to 1 Ta; Al to a spectator's Br (×3)"}, "after": {"eV_against_the_top_on_the_structures_mesh": -0.09, "parting_Al1–C6_Å": 3.06, "bonded": "C to 1 Al; H to 1 Ta; Al to a spectator's Br (×3)"}}, "at_the_top": {"bonds_to_the_slab_Å": {"C6–Al(s)": [2.09], "H10–Ta(s)": [1.91]}, "own_bonds_Å": {"Al1–C2": 1.97, "Al1–C6": 2.37, "Al1–H10": 1.85}, "bader_charge_e": 0.15, "bader_charges_e": {"Al1": 2.22, "C2": -0.67, "C6": -0.87}, "work_function_eV": {"the_layer_alone": 5.25, "with_it": 4.99}, "wavenumbers_cm-1": "71i 102 140 169 176 180 217 231 255 381 514 518 561 614 623 693 699 1182 1210 1374 1394 1401 1408 1471 2893 2933 2936 2998 3012 3023", "to_the_nearest_spectators_Å": ["Al1–Br(l) 2.53", "Al1–Br(l) 2.65", "Al1–Br(l) 2.66"], "structure_Å": "Al1 0.00 0.00 1.59; C2 -0.22 0.12 3.55; H3 -1.27 -0.01 3.84; H4 0.38 -0.65 4.06; H5 0.11 1.11 3.91; C6 -1.60 -1.74 1.33; H7 -0.92 -1.92 2.18; H8 -2.46 -1.14 1.68; H9 -1.99 -2.76 1.20; H10 0.04 0.26 -0.24; Al(s) -1.32 -1.77 -0.75; Ta(s) 0.06 0.40 -2.14; Br(l) 1.77 -1.80 1.52; Br(l) 1.98 1.76 1.44; Br(l) -1.75 1.99 1.41"}}, "notes": ["In rev-vdW-DF2 the reactant's state has a rearranged layer and slab, which by themselves lie 0.58 eV below those against which the top is taken. The path wasn't joined to it, so no energy or rate is taken from that state.", "AlH(CH3)* is bound differently on the clean face (Al to 3 Al and 1 Ta; H to 1 Al), so the two faces' values are of unlike states.", "The two faces' tops are bound in unlike ways, so their difference includes a change of path."], "doubts": ["Some of these results are doubtful; see the notes after them."], "notes_on_the_results": {"doubts": ["AlH(CH3)*, with the layer, moves an atom of the slab by about 1.62 Å, so it doesn't simply lie on the face as that was cut.", "In rev-vdW-DF2 2 of 4 starts of AlH(CH3)* didn't stay as they were. The lowest of those became Al(CH3)* + H*, 0.29 eV below the given state, which may be short-lived.", "CH3*, with the layer, moves an atom of the slab by about 2.14 Å, so it doesn't simply lie on the face as that was cut.", "The top, with the layer, moves an atom of the slab by about 1.81 Å, so it doesn't simply lie on the face as that was cut."]}, "run_times": ["a search for a fragment's layers with the learned potential PET-MAD (100 atoms): 2,437 s on 16 vCPUs (AMD EPYC).", "anneals by molecular dynamics, and relaxations with a learned potential, and not DFT (94 atoms): 85 s on one shared H100.", "relaxations with a learned potential, and not DFT (94 atoms): 1 s on one shared H100.", "rev-vdW-DF2 relaxation of a slab in our DFT code, 5 runs (94 atoms): 61 to 175 s each on 16 vCPUs (AMD EPYC, Intel Xeon).", "rev-vdW-DF2 single point on a slab in our DFT code, with a search for lower electronic states, 4 runs (94 to 104 atoms): 32 to 451 s each on 16 vCPUs (AMD EPYC, Intel Xeon).", "a search for a fragment's poses with the learned potential PET-MAD (94 atoms): 1,021 s on 16 vCPUs (Intel Xeon).", "a search for a step's saddles with the learned potential PET-MAD, 2 runs (94 to 104 atoms): 1,071 to 2,026 s each on 16 vCPUs (AMD EPYC, Intel Xeon).", "a search for a fragment's poses among spectators with the learned potential PET-MAD (104 atoms): 2,223 s on 16 vCPUs (Intel Xeon).", "rev-vdW-DF2 search for a saddle and its ends in our DFT code, with the learned potential PET-MAD choosing the steps (104 atoms): 607 s on 16 vCPUs (AMD EPYC).", "r²SCAN+rVV10 single point on a slab in our DFT code, with a search for lower electronic states, 2 runs (94 to 104 atoms): 236 to 393 s each on 16 vCPUs (Intel Xeon).", "optB88-vdW single point on a slab in our DFT code, with a search for lower electronic states, 2 runs (94 to 104 atoms): 83 to 215 s each on 16 vCPUs (Intel Xeon).", "RPBE single point on a slab in our DFT code, with a search for lower electronic states, 2 runs (94 to 104 atoms): 48 to 56 s each on 16 vCPUs (AMD EPYC, Intel Xeon).", "rev-vdW-DF2 force constants of an adsorbate by finite differences in our DFT code, 2 runs (104 atoms): 828 to 1,413 s each on 16 vCPUs (Intel Xeon)."]}